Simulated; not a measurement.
{"material": "Pm-3m ScRh₃(111) on C2/m Pt₃Si(110)", "family": "joints between two conductors", "design": {"substrate": "Pt3Si", "film": "ScRh3", "fit": 1}, "method": "One abrupt interface between two stoichiometric slabs in vacuum, at 0 K, with the film strained to the substrate. Indices are on the axes of each space group's standard setting. Each crystal was relaxed beforehand in r²SCAN+rVV10 in VASP. The learned potential PET-MAD ranked its faces and endings, and with D3 chose the arrangement, and but for magnetic metals and some other magnets set the film's thinning and inner displacements and each slab's far face, which DFT holds as they are. r²SCAN+rVV10 in our DFT code (PAW, 480 eV, dipole correction) relaxed up to 6 Å on each side of the interface, and the same atoms of each slab alone, for up to three pairs of endings. The values are those of the pair with the highest work of separation less the cost of its two cuts, which is the potential's less what the bare slabs gain in DFT.", "check_against_measurements": {"summary": "The works were compared with published values for 30 pairs. The 6 pairs of solid elements, whose values rest on estimated surface energies, were 0.27 J/m² off (root mean square), but the 24 of a metal on a carbide, nitride or boride, mostly measured as liquid drops and then raised by 28% (the median by which the solid metals' calculated surface energies exceed their liquids' measured surface tensions), were 1.3 J/m² too high on average, and their differences hardly beat predicting none (1.15 against 1.26 J/m²). The work functions of 41 faces, nearly all of elements, were 0.31 eV off, and 0.11 eV too low on average. Works between other compounds, and the distance, are unchecked. About a fifth of the library was added after this comparison: most of its magnets, ordered alloys and semimetals, every crystal of over 24 atoms, and those with Pr, Nd or a noble gas.", "properties": {"work of separation": {"bar": "missed, with an error in a change of 1.18 J/m², against a bar of 0.45 and 1.44 for predicting no change", "least_change_taken_as_resolved": "1.45 J/m²"}, "contact potential": {"bar": "missed, with an error in a change of 0.41 eV, against a bar of 0.30 and 0.82 for predicting no change", "least_change_taken_as_resolved": "0.45 eV"}}}, "warnings": ["Nothing tests how far the two crystals would react in time, or whether this interface could be grown. Other faces, endings or oxygen contents can give very different values."], "substrate": {"formula": "Pt3Si", "space_group": "C2/m", "lattice_lengths_A": [7.682, 7.844, 5.382], "face": "(110)", "cells_in_the_ending": 1, "outer_planes_before_relaxing": "Pt₂Si, Pt at 0.5 Å, Pt at 2.1 Å, Pt₂Si at 2.6 Å", "on_the_relaxed_bare_face": "each element's outermost atom lies at a depth of 0.0 Å for Si and 0.0 Å for Pt", "bare_work_function_eV": 5.5}, "film": {"formula": "ScRh3", "space_group": "Pm-3m", "lattice_lengths_A": [3.891, 3.891, 3.891], "face": "(111)", "cells_in_the_ending": 1, "outer_planes_before_relaxing": "ScRh₃, ScRh₃ at 2.2 Å", "on_the_relaxed_bare_face": "each element's outermost atom lies at a depth of 0.0 Å for Sc and 0.1 Å for Rh", "note": "The lattice lengths are the unstrained crystal's, and the bare levels the strained film's.", "bare_work_function_eV": 4.34}, "fit": "1 cell of ScRh₃(111) on 1 of Pt₃Si(110), with [1-10] along [001], in 26.0 Å² and 48 atoms; the film is strained by +1.4% and −2.3% in the plane and +0.5% along its normal", "values": {"work_of_separation_J_per_m2": 4.45, "shortest_distance_across_A": 2.44, "contact_potential_eV": -1.16}, "standard_errors": {"work_of_separation_J_per_m2": 0.09}, "definitions": {"work_of_separation_J_per_m2": "The energy to part the interface into two relaxed slabs, with the film still strained.", "shortest_distance_across_A": "The shortest distance between an atom of the substrate and one of the film.", "contact_potential_eV": "The film's work function less the substrate's, on the bare faces that join.", "standard_errors": "Rough allowances for tied endings, a field in a slab, charge in r²SCAN's bands or a semimetal's gap on the k-mesh. They aren't statistical, and leave out the method's own error."}, "search": ["the learned potential PET-MAD, with D3's dispersion, relaxed 32 placings of 2 pairs of endings, and has a work of separation of 4.58 J/m² for this one", "Pt₃Si ends, before relaxing and in one cell of its face, in Pt₂Si, Pt at 0.5 Å, Pt at 2.1 Å, Pt₂Si at 2.6 Å", "ScRh₃ ends, before relaxing and in one cell of its face, in ScRh₃, ScRh₃ at 2.2 Å"], "other_endings": ["in the same DFT with Pt₃Si ending in Pt, Pt₂Si at 0.4 Å, Pt₂Si at 2.4 Å, Pt at 2.9 Å, which ranks 0.12 J/m² behind: contact potential −1.16 eV and work of separation 4.27 J/m², with a bare work function of 5.50 eV for Pt₃Si and Rh–Si nearest across (its joined cell's furthest atom, of Si, moved 0.60 Å)", "another pair of endings ties with the first, in this ranking or in the potential's alone, so its values could have come first"], "bonding": "shortest distance across 2.44 Å (Rh–Si, the film's atom first); contacts within 1.17 times their covalent radii and 0.7 Å of both atoms' shortest: Rh–Si 11.6 per nm² at 2.44–2.53 Å, Rh–Pt 19.3 per nm² at 2.67–2.89 Å, Sc–Pt 11.6 per nm² at 2.72–2.97 Å", "structure": {"cell_A": [[5.382, 0.0, 0.0], [-2.621, 4.823, 0.0], [0.0, 0.0, 38.4]], "symbols": "Si Pt Pt Pt Pt Pt Pt Si Si Pt Pt Pt Pt Pt Pt Si Si Pt Pt Pt Pt Pt Pt Si Sc Rh Rh Rh Sc Rh Rh Rh Sc Rh Rh Rh Sc Rh Rh Rh Sc Rh Rh Rh Sc Rh Rh Rh", "substrate_atoms": 24, "positions_from_the_learned_potential_A": [[1.6, 2.65, 6.72], [-0.7, 2.63, 6.72], [2.68, 4.75, 6.87], [2.62, 0.52, 6.96], [2.88, 2.8, 8.84], [0.17, 3.5, 9.2], [0.92, 0.82, 9.3], [4.0, 0.71, 8.94], [-0.95, 4.21, 11.18], [2.09, 4.2, 11.19], [2.83, 1.53, 11.24], [0.14, 2.1, 11.65], [0.14, 4.44, 13.33], [0.06, 0.21, 13.74], [3.6, 2.35, 13.79], [1.28, 2.33, 13.73], [4.33, 0.96, 15.82], [2.0, 0.92, 15.69], [0.14, 3.04, 15.74], [2.86, 3.72, 16.22], [0.12, 1.26, 17.94], [2.8, 1.77, 18.15], [0.92, 3.95, 18.17], [-1.46, 3.93, 18.56], [-1.52, 4.19, 31.68], [-0.21, 1.78, 31.59], [2.49, 1.78, 31.59], [1.17, 4.2, 31.59], [3.83, 0.95, 29.39], [2.53, 3.37, 29.42], [-0.18, 3.36, 29.42], [1.13, 0.92, 29.42], [1.18, 2.52, 27.18], [2.49, 0.11, 27.18], [5.18, 0.11, 27.18], [3.87, 2.52, 27.18], [-1.48, 4.1, 24.92], [-0.17, 1.69, 24.93], [2.52, 1.68, 24.92], [1.22, 4.09, 24.93], [3.86, 0.84, 22.72], [2.57, 3.26, 22.66], [-0.12, 3.26, 22.69], [1.16, 0.85, 22.66], [1.23, 2.42, 20.43], [2.5, 0.04, 20.45], [2.56, 4.81, 20.38], [3.95, 2.42, 20.47]], "relaxed_positions_A": [[1.6, 2.65, 6.72], [-0.7, 2.63, 6.72], [2.68, 4.75, 6.87], [2.62, 0.52, 6.96], [2.88, 2.8, 8.84], [0.17, 3.5, 9.2], [0.92, 0.82, 9.3], [4.0, 0.71, 8.94], [-0.95, 4.21, 11.18], [2.09, 4.2, 11.19], [2.83, 1.53, 11.24], [0.14, 2.1, 11.65], [0.14, 4.44, 13.33], [0.07, 0.19, 13.74], [3.6, 2.34, 13.8], [1.27, 2.33, 13.75], [4.33, 0.96, 15.81], [1.99, 0.92, 15.71], [0.14, 3.05, 15.75], [2.86, 3.72, 16.23], [0.12, 1.26, 17.95], [2.79, 1.75, 18.18], [0.91, 3.95, 18.2], [-1.48, 3.93, 18.57], [-1.54, 4.21, 31.7], [-0.24, 1.79, 31.62], [2.47, 1.79, 31.62], [1.15, 4.22, 31.62], [3.81, 0.96, 29.42], [2.51, 3.38, 29.45], [-0.2, 3.38, 29.45], [1.11, 0.94, 29.45], [1.15, 2.54, 27.2], [2.47, 0.12, 27.2], [5.16, 0.12, 27.2], [3.85, 2.54, 27.2], [-1.5, 4.11, 24.94], [-0.18, 1.7, 24.95], [2.51, 1.69, 24.95], [1.2, 4.11, 24.95], [3.85, 0.86, 22.73], [2.54, 3.27, 22.68], [-0.13, 3.27, 22.7], [1.15, 0.87, 22.68], [1.2, 2.44, 20.44], [2.48, 0.06, 20.49], [2.55, 4.85, 20.4], [3.92, 2.44, 20.5]], "largest_force_eV_per_A": 0.015}, "run_times": ["structure search with the learned potential PET-MAD and D3 (48 atoms): 141 s on 16 vCPUs (AMD EPYC).", "r²SCAN+rVV10 relaxation of a slab in our DFT code, 5 runs (24 to 48 atoms): 26 to 118 s each on 16 vCPUs (AMD EPYC, Intel Xeon).", "r²SCAN+rVV10 single point of a slab in our DFT code, 5 runs (24 to 48 atoms): 28 to 122 s each on 16 vCPUs (AMD EPYC, Intel Xeon)."]}